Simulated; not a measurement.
{"formula": "TlPbCeBr6", "space_group": "P-31c", "property": "magnetic ground state among collinear orders", "method": {"name": "r²SCAN+U (U = 1 eV on Ce)", "program": "dft", "known_error": "On oxides and halides of Ce and uranium we have tested it on only two measured magnets, which are too few to give its error."}, "notes": ["The moments are spins alone, and a site's is that within a sphere whose radius is about 0.4 of its atom's shortest bond.", "The values with spin–orbit coupling rest on a further run, with no atom moved and the spins started along c. All the others leave it out. A small change in Ce's spin doesn't show that the coupling matters little.", "This is the lowest state found from seven collinear starts.", "The electrons with a U may settle in several states, and this is the lowest that a search found in this cell. The moment on Ce is the spin alone, without the orbital moment, which opposes the spin and is usually larger.", "In our tests on UO₂, CeO₂ and CeF₃, the gap in r²SCAN+U was about 1 to 3 eV too narrow (against the measured gaps in Chen and Kaltsoyannis, J. Phys. Chem. C 126, 11426, 2022; Lukens et al., Chemical Science, 2023; and Itoh et al., Journal of Luminescence, 2009)."], "caution": "Some of these results are doubtful; see the notes after them.", "values": {"magnetic_order": "ferromagnetic", "kind_of_order_is_decided_in_this_method": false, "net_moment_μB_per_formula_unit": 1.0, "magnetisation_T": 0.032, "site_moments_μB": {"Ce": 1.01}, "with_spin_orbit": {"sizes_of_spin_moments_μB": {"Ce": 1.0}, "net_spin_moment_μB_per_formula_unit": 0.99}, "without_it_on_the_same_k_points": {"sizes_of_spin_moments_μB": {"Ce": 1.01}, "net_spin_moment_μB_per_formula_unit": 1.0}}, "structure": {"cell": {"a": 7.73, "c": 13.923}, "sites": [["Tl", "2b", 0, 0, 0], ["Pb", "2c", "1/3", "2/3", 0.25], ["Ce", "2d", "2/3", "1/3", 0.25], ["Br", "12i", 0.0105, 0.3682, 0.63]], "relaxed_in": "r²SCAN+U (U = 1 eV on Ce)", "starting_structure": "a calculated one from the Alexandria database"}, "ground_state": {"method": "r²SCAN+U", "program": "dft", "energy_above_hull_meV_per_atom": 28}, "notes_on_the_results": {"notes": ["The magnetic order is undecided, since the lowest states are too close to rank with confidence. One of them has opposed spins and no net moment, and the values are for another. The spins lie 7.7 Å or more apart and hardly couple, so they would be paramagnetic at all but the lowest temperatures."]}}